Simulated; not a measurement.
{"formula": "Ti2MnFeIr2Ga2", "space_group": "P-4m2", "property": "magnetocrystalline anisotropy and orbital moments", "method": {"name": "r²SCAN with spin–orbit coupling, in the projected form, by second variation, summed by tetrahedra", "program": "dft", "known_error": "On 20 ferromagnetic metals in our tests, given their measured structures and orders, it had the measured easy direction for 16 and the anisotropy constant within a factor of two for 10, but another order can reverse its sign. r²SCAN has no unique form for spins that can tilt. On 60 random magnets with small cells, in the DFT code but with smearing, older PAW data and coarser k-meshes, the spin–orbit part in its multicollinear form, which we trust less, differed from the projected form's by a median of 21%, and had the other sign for 6. In the projected form, second variation came within 10% of self-consistent runs for 56 of the 58 of those that had both."}, "notes": ["In the calculated order, spins are parallel out to 4.22 Å, and opposed in all of the Fe–Mn pairs at 4.34 Å and in none of the Fe–Fe pairs at 5.97 Å. The real crystal's pattern can be another.", "With so heavy an element, second variation can be a third off a self-consistent result.", "The anisotropy is for 0 K, and includes the dipolar energy. We haven't tested the orbital moments against measurements.", "An element's sites are numbered as they come in the structure.", "The remaining notes are on the crystal's structure and ground state.", "r²SCAN puts the magnetic metals Cr, Fe and Co too low in energy beside many of their compounds, so one that has been made can seem unstable, most of all where that element is among its competing phases.", "r²SCAN can give a metal moments that are too large, or that the real one lacks, and can choose the wrong order."], "structure": {"cell": {"a": 4.221, "c": 6.305}, "sites": [["Ti", "2g", 0, 0.5, 0.2633], ["Mn", "1a", 0, 0, 0], ["Fe", "1c", 0.5, 0.5, 0.5], ["Ir", "1b", 0.5, 0.5, 0], ["Ir", "1d", 0, 0, 0.5], ["Ga", "2g", 0, 0.5, 0.7438]], "relaxed_in": "r²SCAN", "starting_structure": "a calculated one from the Open Quantum Materials Database"}, "values": {"anisotropy_constant_MJ_per_m3": -7.0, "anisotropy_energy_meV_per_magnetic_atom": -2.5, "easy_plane_at_right_angles_to": "c", "direction_is_clear_of_the_k_point_error": true, "spin_magnetisation_T": 0.18, "orbital_moments_μB": {"spins along c": {"Ti": -0.007, "Mn": 0.049, "Fe": 0.049, "Ir1": 0.004, "Ir2": 0.011}, "spins along a": {"Ti": 0.01, "Mn": 0.033, "Fe": 0.061, "Ir1": -0.001, "Ir2": -0.002}}}, "ground_state": {"method": "r²SCAN", "program": "dft", "energy_above_hull_meV_per_atom": 44, "magnetic_order": "ferrimagnetic"}, "notes_on_the_results": {"notes": ["Spin–orbit coupling is added to the collinear state by second variation. In r²SCAN the spin moments within atomic spheres are Ti 0.10, Mn 3.61, Fe −2.26, Ir1 0.07 μB. The magnetic atoms are taken to be those of Mn and Fe.", "The spins lie in the plane at right angles to c. Along c they cost 2.45 meV per magnetic atom more, so K = −7.00 MJ/m³, to within about 0.10 from the k-points and how they are summed.", "In meV per magnetic atom, the energy along a less that along c is made of −2.46 from spin–orbit coupling in second variation with smearing, +0.03 from removing the smearing and −0.03 from the dipolar fields between the atoms (without a sample's shape). Half the change in each element's spin–orbit energy is Ti +0.02, Mn +0.09, Fe +0.03, Ir −2.45, Ga +0.01. That splits what two elements cause together equally between them, and would add up to the first part if second order were exact.", "Orbital moments are means over a site's atoms, projected on orthogonalised (Löwdin) atomic orbitals, in second variation, and positive where parallel to the atom's spin.", "The anisotropy field 2|K|/M would be 96.1 T, but no field, magnetic hardness or energy product is given as a value where μ₀M is under 0.2 T.", "The dipolar part is summed over the spin density of the run without spin–orbit coupling. It leaves out each atom's field on itself, taking an atom to be all the points that lie nearest to it.", "In its projected form, r²SCAN sees the spin density only along the direction that is being tested, so a tilt of the spins away from that direction has no exchange field.", "The finest k-mesh has 3,456 points. The directions' energies are summed on it by tetrahedra, which have no smearing but converge more slowly with the k-mesh. The density, the spin and orbital moments and the elements' shares have a Gaussian smearing of 0.1 eV. The PAW data and the cutoff, of 627 eV, are the defaults of the DFT code."]}, "run_times": {"this_property": ["r²SCAN single point (8 atoms, 432 k-points, spin-polarised): 41 s on 4 vCPUs (Intel Xeon).", "NumPy and SciPy, dipolar sum over the spin density: 5 s on 4 vCPUs (Intel Xeon).", "r²SCAN single point with force-theorem magnetic anisotropy, continued from the converged state (8 atoms, 432 k-points, 3,456-point k-mesh for the non-self-consistent bands, spin-polarised): 5.3 min on 4 vCPUs (Intel Xeon).", "Together these used 24 vCPU-minutes."]}}